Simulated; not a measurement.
{"material": "amorphous Ge₀.₆Mg₀.₄O₁.₆ on 4H-SiC", "family": "amorphous insulators on GaN and silicon carbide", "design": {"channel": "4H-SiC", "host": "Ge", "guest": "Mg", "share": 0.4, "nitrogen": 0}, "what": "one periodic stack of amorphous Ge₀.₆Mg₀.₄O₁.₆ and 4H-SiC(0001), with two interfaces", "formula": "Mg17C120Ge26H24O81Si120", "method": "Quenched from the melt with the learned potential PET-MAD, and partly relaxed in r²SCAN with the channel's inner planes held. The barriers use this stack's line-up, HSE06 edges for the channel, and dielectric-dependent PBE0 edges for the vibrating glass. The channel is two mirrored halves, whose backs are capped with hydrogen and face each other across a gap.", "check_against_measurements": {"summary": "Barriers for holes were compared with 18 photoemission values from three groups, mostly of simple oxides on GaN. A change of insulator within one group's values was 0.63 eV off, against 1.03 eV for predicting no change, but among the metal oxides alone it was hardly better than predicting no change. Barriers for electrons failed the same check (1.6 eV off, no better than no change), and oxynitrides, the interface's own dipole and the other properties are unchecked.", "properties": {"barrier for holes": {"bar": "missed, with an error in a change of 0.63 eV, where 0.5 was allowed and predicting no change gives 1.03", "least_change_taken_as_resolved": "0.65 eV"}}, "failed": {"barrier for electrons": "an error in a change of 1.63 eV, against a bar of 0.50 and 1.60 for predicting no change"}}, "known_limit": "Against 12 measured cases on GaN and SiC, ten of this method's conduction edges were within about 0.8 eV, as often high as low. MgO's was about 3 eV too low, and that of an oxide of Al and Ti 1.5 eV too high. So a change in the barrier for electrons between insulators was no better than predicting none.", "caveats": ["By our own rule, a cell is partly crystallised if its cations' strongest Bragg peak is over half a perfect crystal's. Glassy ones have 0.15 to 0.4 of it, and some lie between.", "The hybrid's gaps of these glasses can miss those of real films by about 2 eV either way. Silica's is 9.9 eV against a measured 8.9 (Afanas'ev and Stesmans, 2000), and MgO's barriers on GaN are 2.3 eV for holes and 0.1 for electrons, against a measured 1.2 and 2.8 (Supardan and colleagues, 2019)."], "quench_ps": 13.8, "partly_crystallised": false, "strongest_bragg_peak_of_the_cations": 0.346, "barriers_ev": {"electrons": 0.475, "holes": 2.489}, "r2scan_gap_at_one_k_point_ev": 2.279, "largest_force_left_ev_angstrom": 0.098, "structure_from_learned_potential": {"lattice_angstrom": [[9.228, 5.328, 0.0], [-9.228, 5.328, 0.0], [0.0, 0.0, 45.626]], "sites_fractional": [["Si", 0.0038, 0.5046, 0.6009], ["Si", 0.172, 0.8384, 0.6023], ["Si", 0.0041, 0.007, 0.6013], ["Si", 0.167, 0.3336, 0.6006], ["Si", 0.3377, 0.6725, 0.6001], ["Si", 0.3354, 0.1698, 0.6027], ["Si", 0.5077, 0.5048, 0.6009], ["Si", 0.6713, 0.8369, 0.5991], ["Si", 0.5049, 0.004, 0.6006], ["Si", 0.6717, 0.3426, 0.6014], ["Si", 0.8376, 0.6694, 0.6002], ["Si", 0.8396, 0.1714, 0.6014], ["C", 0.1704, 0.671, 0.5873], ["C", 0.3376, 0.0042, 0.5879], ["C", 0.17, 0.1692, 0.5868], ["C", 0.3371, 0.5031, 0.5884], ["C", 0.5039, 0.8371, 0.5861], ["C", 0.5023, 0.3358, 0.5875], ["C", 0.6711, 0.6702, 0.5864], ["C", 0.8373, 0.0045, 0.5869], ["C", 0.6717, 0.1728, 0.5885], ["C", 0.8376, 0.5041, 0.5863], ["C", 0.0045, 0.8387, 0.5882], ["C", 0.003, 0.3371, 0.5868], ["Si", 0.1671, 0.6675, 0.5457], ["Si", 0.3338, 0.0008, 0.5461], ["Si", 0.1671, 0.1667, 0.5456], ["Si", 0.3338, 0.5002, 0.5459], ["Si", 0.5002, 0.8339, 0.545], ["Si", 0.5001, 0.3333, 0.5459], ["Si", 0.6672, 0.6668, 0.5452], ["Si", 0.8343, 0.0011, 0.5454], ["Si", 0.6676, 0.168, 0.546], ["Si", 0.8339, 0.5005, 0.5454], ["Si", 0.001, 0.8345, 0.546], ["Si", 0.0002, 0.3337, 0.5455], ["C", 0.1667, 0.5, 0.5318], ["C", 0.3333, 0.8333, 0.5318], ["C", 0.1667, 1.0, 0.5318], ["C", 0.3333, 0.3333, 0.5318], ["C", 0.5, 0.6667, 0.5318], ["C", 0.5, 0.1667, 0.5318], ["C", 0.6667, 0.5, 0.5318], ["C", 0.8333, 0.8333, 0.5318], ["C", 0.6667, 1.0, 0.5318], ["C", 0.8333, 0.3333, 0.5318], ["C", 0.0, 0.6667, 0.5318], ["C", 0.0, 0.1667, 0.5318], ["Si", 0.1667, 0.5, 0.4903], ["Si", 0.3333, 0.8333, 0.4903], ["Si", 0.1667, 1.0, 0.4903], ["Si", 0.3333, 0.3333, 0.4903], ["Si", 0.5, 0.6667, 0.4903], ["Si", 0.5, 0.1667, 0.4903], ["Si", 0.6667, 0.5, 0.4903], ["Si", 0.8333, 0.8333, 0.4903], ["Si", 0.6667, 1.0, 0.4903], ["Si", 0.8333, 0.3333, 0.4903], ["Si", 0.0, 0.6667, 0.4903], ["Si", 0.0, 0.1667, 0.4903], ["C", 0.1667, 0.6667, 0.4764], ["C", 0.3333, 0.0, 0.4764], ["C", 0.1667, 0.1667, 0.4764], ["C", 0.3333, 0.5, 0.4764], ["C", 0.5, 0.8333, 0.4764], ["C", 0.5, 0.3333, 0.4764], ["C", 0.6667, 0.6667, 0.4764], ["C", 0.8333, 0.0, 0.4764], ["C", 0.6667, 0.1667, 0.4764], ["C", 0.8333, 0.5, 0.4764], ["C", 0.0, 0.8333, 0.4764], ["C", 0.0, 0.3333, 0.4764], ["Si", 0.1667, 0.6667, 0.4351], ["Si", 0.3333, 0.0, 0.4351], ["Si", 0.1667, 0.1667, 0.4351], ["Si", 0.3333, 0.5, 0.4351], ["Si", 0.5, 0.8333, 0.4351], ["Si", 0.5, 0.3333, 0.4351], ["Si", 0.6667, 0.6667, 0.4351], ["Si", 0.8333, 0.0, 0.4351], ["Si", 0.6667, 0.1667, 0.4351], ["Si", 0.8333, 0.5, 0.4351], ["Si", 0.0, 0.8333, 0.4351], ["Si", 0.0, 0.3333, 0.4351], ["C", 1.0, 0.5, 0.4214], ["C", 0.1667, 0.8333, 0.4214], ["C", 0.0, 0.0, 0.4214], ["C", 0.1667, 0.3333, 0.4214], ["C", 0.3333, 0.6667, 0.4214], ["C", 0.3333, 0.1667, 0.4214], ["C", 0.5, 0.5, 0.4214], ["C", 0.6667, 0.8333, 0.4214], ["C", 0.5, 1.0, 0.4214], ["C", 0.6667, 0.3333, 0.4214], ["C", 0.8333, 0.6667, 0.4214], ["C", 0.8333, 0.1667, 0.4214], ["Si", 1.0, 0.5, 0.3799], ["Si", 0.1667, 0.8333, 0.3799], ["Si", 0.0, 0.0, 0.3799], ["Si", 0.1667, 0.3333, 0.3799], ["Si", 0.3333, 0.6667, 0.3799], ["Si", 0.3333, 0.1667, 0.3799], ["Si", 0.5, 0.5, 0.3799], ["Si", 0.6667, 0.8333, 0.3799], ["Si", 0.5, 1.0, 0.3799], ["Si", 0.6667, 0.3333, 0.3799], ["Si", 0.8333, 0.6667, 0.3799], ["Si", 0.8333, 0.1667, 0.3799], ["C", 0.1667, 0.6667, 0.3661], ["C", 0.3333, 0.0, 0.3661], ["C", 0.1667, 0.1667, 0.3661], ["C", 0.3333, 0.5, 0.3661], ["C", 0.5, 0.8333, 0.3661], ["C", 0.5, 0.3333, 0.3661], ["C", 0.6667, 0.6667, 0.3661], ["C", 0.8333, 0.0, 0.3661], ["C", 0.6667, 0.1667, 0.3661], ["C", 0.8333, 0.5, 0.3661], ["C", 0.0, 0.8333, 0.3661], ["C", 0.0, 0.3333, 0.3661], ["H", 0.1667, 0.6667, 0.3426], ["H", 0.3333, 0.0, 0.3426], ["H", 0.1667, 0.1667, 0.3426], ["H", 0.3333, 0.5, 0.3426], ["H", 0.5, 0.8333, 0.3426], ["H", 0.5, 0.3333, 0.3426], ["H", 0.6667, 0.6667, 0.3426], ["H", 0.8333, 0.0, 0.3426], ["H", 0.6667, 0.1667, 0.3426], ["H", 0.8333, 0.5, 0.3426], ["H", 0.0, 0.8333, 0.3426], ["H", 0.0, 0.3333, 0.3426], ["Si", 0.995, 0.4981, 0.0014], ["Si", 0.1674, 0.8355, 0.9989], ["Si", 0.994, 0.9966, 0.999], ["Si", 0.1641, 0.3316, 0.0006], ["Si", 0.3276, 0.6662, 0.0007], ["Si", 0.3297, 0.1692, 0.9993], ["Si", 0.4947, 0.4966, 0.9998], ["Si", 0.6605, 0.8327, 0.0002], ["Si", 0.503, 0.0042, 0.0015], ["Si", 0.6646, 0.3335, 0.0019], ["Si", 0.8278, 0.6643, 0.9989], ["Si", 0.8298, 0.1703, 0.0003], ["C", 0.1625, 0.6675, 0.0135], ["C", 0.3328, 0.0025, 0.0126], ["C", 0.1622, 0.1643, 0.0137], ["C", 0.3306, 0.5004, 0.0137], ["C", 0.4959, 0.833, 0.014], ["C", 0.4966, 0.3323, 0.014], ["C", 0.6617, 0.6663, 0.0131], ["C", 0.8287, 0.0005, 0.0128], ["C", 0.6659, 0.1685, 0.0154], ["C", 0.8309, 0.501, 0.0146], ["C", 0.9987, 0.8316, 0.0127], ["C", 0.9985, 0.333, 0.0142], ["Si", 0.1656, 0.6671, 0.0553], ["Si", 0.3329, 0.0007, 0.0549], ["Si", 0.1658, 0.166, 0.055], ["Si", 0.3332, 0.5002, 0.0552], ["Si", 0.4996, 0.833, 0.0554], ["Si", 0.4991, 0.333, 0.0553], ["Si", 0.6657, 0.6666, 0.0549], ["Si", 0.8327, 0.0002, 0.0548], ["Si", 0.6668, 0.167, 0.056], ["Si", 0.8332, 0.5007, 0.0555], ["Si", 0.0001, 0.8328, 0.0546], ["Si", 0.9997, 0.3329, 0.0555], ["C", 0.1667, 0.5, 0.0689], ["C", 0.3333, 0.8333, 0.0689], ["C", 0.1667, 1.0, 0.0689], ["C", 0.3333, 0.3333, 0.0689], ["C", 0.5, 0.6667, 0.0689], ["C", 0.5, 0.1667, 0.0689], ["C", 0.6667, 0.5, 0.0689], ["C", 0.8333, 0.8333, 0.0689], ["C", 0.6667, 1.0, 0.0689], ["C", 0.8333, 0.3333, 0.0689], ["C", 0.0, 0.6667, 0.0689], ["C", 0.0, 0.1667, 0.0689], ["Si", 0.1667, 0.5, 0.1104], ["Si", 0.3333, 0.8333, 0.1104], ["Si", 0.1667, 1.0, 0.1104], ["Si", 0.3333, 0.3333, 0.1104], ["Si", 0.5, 0.6667, 0.1104], ["Si", 0.5, 0.1667, 0.1104], ["Si", 0.6667, 0.5, 0.1104], ["Si", 0.8333, 0.8333, 0.1104], ["Si", 0.6667, 1.0, 0.1104], ["Si", 0.8333, 0.3333, 0.1104], ["Si", 0.0, 0.6667, 0.1104], ["Si", 0.0, 0.1667, 0.1104], ["C", 0.1667, 0.6667, 0.1242], ["C", 0.3333, 0.0, 0.1242], ["C", 0.1667, 0.1667, 0.1242], ["C", 0.3333, 0.5, 0.1242], ["C", 0.5, 0.8333, 0.1242], ["C", 0.5, 0.3333, 0.1242], ["C", 0.6667, 0.6667, 0.1242], ["C", 0.8333, 0.0, 0.1242], ["C", 0.6667, 0.1667, 0.1242], ["C", 0.8333, 0.5, 0.1242], ["C", 0.0, 0.8333, 0.1242], ["C", 0.0, 0.3333, 0.1242], ["Si", 0.1667, 0.6667, 0.1656], ["Si", 0.3333, 0.0, 0.1656], ["Si", 0.1667, 0.1667, 0.1656], ["Si", 0.3333, 0.5, 0.1656], ["Si", 0.5, 0.8333, 0.1656], ["Si", 0.5, 0.3333, 0.1656], ["Si", 0.6667, 0.6667, 0.1656], ["Si", 0.8333, 0.0, 0.1656], ["Si", 0.6667, 0.1667, 0.1656], ["Si", 0.8333, 0.5, 0.1656], ["Si", 0.0, 0.8333, 0.1656], ["Si", 0.0, 0.3333, 0.1656], ["C", 1.0, 0.5, 0.1792], ["C", 0.1667, 0.8333, 0.1792], ["C", 0.0, 0.0, 0.1792], ["C", 0.1667, 0.3333, 0.1792], ["C", 0.3333, 0.6667, 0.1792], ["C", 0.3333, 0.1667, 0.1792], ["C", 0.5, 0.5, 0.1792], ["C", 0.6667, 0.8333, 0.1792], ["C", 0.5, 1.0, 0.1792], ["C", 0.6667, 0.3333, 0.1792], ["C", 0.8333, 0.6667, 0.1792], ["C", 0.8333, 0.1667, 0.1792], ["Si", 1.0, 0.5, 0.2207], ["Si", 0.1667, 0.8333, 0.2207], ["Si", 0.0, 0.0, 0.2207], ["Si", 0.1667, 0.3333, 0.2207], ["Si", 0.3333, 0.6667, 0.2207], ["Si", 0.3333, 0.1667, 0.2207], ["Si", 0.5, 0.5, 0.2207], ["Si", 0.6667, 0.8333, 0.2207], ["Si", 0.5, 1.0, 0.2207], ["Si", 0.6667, 0.3333, 0.2207], ["Si", 0.8333, 0.6667, 0.2207], ["Si", 0.8333, 0.1667, 0.2207], ["C", 0.1667, 0.6667, 0.2346], ["C", 0.3333, 0.0, 0.2346], ["C", 0.1667, 0.1667, 0.2346], ["C", 0.3333, 0.5, 0.2346], ["C", 0.5, 0.8333, 0.2346], ["C", 0.5, 0.3333, 0.2346], ["C", 0.6667, 0.6667, 0.2346], ["C", 0.8333, 0.0, 0.2346], ["C", 0.6667, 0.1667, 0.2346], ["C", 0.8333, 0.5, 0.2346], ["C", 0.0, 0.8333, 0.2346], ["C", 0.0, 0.3333, 0.2346], ["H", 0.1667, 0.6667, 0.258], ["H", 0.3333, 0.0, 0.258], ["H", 0.1667, 0.1667, 0.258], ["H", 0.3333, 0.5, 0.258], ["H", 0.5, 0.8333, 0.258], ["H", 0.5, 0.3333, 0.258], ["H", 0.6667, 0.6667, 0.258], ["H", 0.8333, 0.0, 0.258], ["H", 0.6667, 0.1667, 0.258], ["H", 0.8333, 0.5, 0.258], ["H", 0.0, 0.8333, 0.258], ["H", 0.0, 0.3333, 0.258], ["Ge", 0.8783, 0.0284, 0.7255], ["Mg", 0.1317, 0.4657, 0.9354], ["O", 0.9774, 0.7515, 0.746], ["O", 0.6374, 0.5091, 0.7382], ["Ge", 0.4138, 0.6059, 0.8342], ["Ge", 0.177, 0.9908, 0.8288], ["O", 0.9987, 0.1864, 0.8145], ["O", 0.5203, 0.0113, 0.9657], ["O", 0.6655, 0.8378, 0.6354], ["O", 0.3498, 0.6939, 0.6369], ["Mg", 0.6506, 0.4917, 0.9364], ["O", 0.2746, 0.0007, 0.7471], ["O", 0.807, 0.6552, 0.9639], ["O", 0.7307, 0.6458, 0.7918], ["O", 0.0775, 0.9067, 0.6925], ["O", 0.1746, 0.1723, 0.9186], ["Mg", 0.852, 0.3544, 0.6605], ["O", 0.3068, 0.476, 0.9213], ["O", 0.8193, 0.1845, 0.9643], ["Mg", 0.2598, 0.0031, 0.6671], ["O", 0.43, 0.6743, 0.7411], ["O", 0.1437, 0.4093, 0.7381], ["O", 0.8549, 0.1798, 0.6377], ["O", 0.0448, 0.0534, 0.7417], ["Ge", 0.3817, 0.3269, 0.8016], ["Mg", 0.1605, 0.6687, 0.6587], ["O", 0.9942, 0.3204, 0.6823], ["Mg", 0.7289, 0.2133, 0.759], ["Mg", 0.8773, 0.9879, 0.8287], ["Ge", 0.8682, 0.4001, 0.886], ["Ge", 0.4384, 0.0337, 0.7298], ["O", 0.8303, 0.7668, 0.8509], ["O", 0.0045, 0.9162, 0.8101], ["Ge", 0.9485, 0.3181, 0.8175], ["O", 0.4459, 0.4609, 0.8295], ["Ge", 0.7757, 0.0874, 0.8822], ["O", 0.1416, 0.6364, 0.9152], ["Ge", 0.3244, 0.7922, 0.8103], ["O", 0.6751, 0.3375, 0.9662], ["O", 0.6968, 0.9787, 0.851], ["O", 0.7343, 0.67, 0.6846], ["O", 0.2418, 0.3427, 0.8682], ["O", 0.7258, 0.2183, 0.8774], ["Mg", 0.82, 0.8185, 0.9394], ["Mg", 0.2747, 0.5511, 0.7685], ["O", 0.7078, 0.6571, 0.9086], ["O", 0.9756, 0.4084, 0.8526], ["O", 0.9569, 0.6197, 0.8134], ["O", 0.1723, 0.335, 0.9647], ["Ge", 0.6894, 0.4802, 0.7737], ["O", 0.5428, 0.3358, 0.7903], ["O", 0.1553, 0.035, 0.8648], ["O", 0.4063, 0.0106, 0.6933], ["O", 0.8792, 0.0244, 0.6862], ["O", 0.3283, 0.1696, 0.6383], ["Ge", 0.2643, 0.7605, 0.938], ["Ge", 0.5182, 0.8437, 0.6515], ["O", 0.6879, 0.3671, 0.6373], ["Ge", 0.8789, 0.7245, 0.8159], ["O", 0.1886, 0.8485, 0.9613], ["O", 0.1638, 0.2227, 0.6866], ["O", 0.3289, 0.5039, 0.6882], ["Ge", 0.6809, 0.5221, 0.6599], ["Ge", 0.1007, 0.9228, 0.7309], ["Mg", 0.0187, 0.6015, 0.7716], ["O", 0.9816, 0.8542, 0.91], ["O", 0.1609, 0.3197, 0.6364], ["Ge", 0.1557, 0.3746, 0.7024], ["O", 0.2061, 0.8448, 0.833], ["Ge", 0.5869, 0.9319, 0.9409], ["O", 0.1771, 0.8388, 0.638], ["Ge", 0.0047, 0.1737, 0.6606], ["Ge", 0.6279, 0.3798, 0.7114], ["O", 0.4778, 0.6336, 0.8711], ["Ge", 0.3741, 0.6743, 0.7058], ["Mg", 0.8921, 0.8479, 0.6666], ["O", 0.5132, 0.9937, 0.6369], ["O", 0.2157, 0.6748, 0.6987], ["Mg", 0.5928, 0.8368, 0.7617], ["O", 0.9812, 0.978, 0.9639], ["O", 0.3169, 0.175, 0.9629], ["O", 0.2714, 0.6504, 0.8393], ["O", 0.4609, 0.3705, 0.9111], ["O", 0.6526, 0.8357, 0.9629], ["O", 0.7241, 0.9406, 0.7965], ["O", 0.4685, 0.9707, 0.8168], ["Ge", 0.6508, 0.0268, 0.8159], ["O", 0.9457, 0.103, 0.8742], ["O", 0.5219, 0.5063, 0.6369], ["Mg", 0.0784, 0.6287, 0.8473], ["O", 0.2311, 0.7197, 0.7783], ["O", 0.5277, 0.8179, 0.6882], ["O", 0.5792, 0.2288, 0.7331], ["O", 0.4535, 0.7067, 0.8016], ["O", 0.8315, 0.6669, 0.6362], ["O", 0.9982, 0.017, 0.6378], ["Mg", 0.1327, 0.989, 0.938], ["Mg", 0.3454, 0.3475, 0.6609], ["O", 0.7484, 0.8555, 0.7356], ["O", 0.4822, 0.4721, 0.9641], ["O", 0.3133, 0.6674, 0.9648], ["O", 0.5483, 0.9982, 0.7532], ["O", 0.9148, 0.5865, 0.8753], ["O", 0.8736, 0.1653, 0.7452], ["O", 0.0071, 0.5099, 0.6365], ["O", 0.9452, 0.3351, 0.9148], ["O", 0.9871, 0.4823, 0.9652], ["O", 0.4309, 0.8584, 0.9192], ["Ge", 0.3191, 0.3298, 0.9417], ["O", 0.0529, 0.4371, 0.7905], ["Mg", 0.0672, 0.2458, 0.7682], ["Ge", 0.8286, 0.3414, 0.9459], ["Ge", 0.8605, 0.7145, 0.887], ["O", 0.7835, 0.4467, 0.6896], ["O", 0.5205, 0.3806, 0.6831], ["O", 0.8178, 0.434, 0.7647], ["Mg", 0.7879, 0.7032, 0.7255], ["Ge", 0.3959, 0.4673, 0.8894], ["O", 0.2774, 0.3663, 0.7799], ["Ge", 0.1303, 0.1683, 0.8815], ["O", 0.7682, 0.415, 0.9174], ["O", 0.3032, 0.1467, 0.8128], ["O", 0.7537, 0.2164, 0.8078], ["O", 0.7305, 0.9946, 0.9159]]}, "structure_after_r2scan": {"lattice_angstrom": [[9.228, 5.328, 0.0], [-9.228, 5.328, 0.0], [0.0, 0.0, 45.626]], "sites_fractional": [["Si", 0.0026, 0.5028, 0.6007], ["Si", 0.1707, 0.8367, 0.602], ["Si", 0.0028, 0.0048, 0.6008], ["Si", 0.1656, 0.3316, 0.6004], ["Si", 0.3363, 0.6706, 0.5999], ["Si", 0.3343, 0.1679, 0.6023], ["Si", 0.5062, 0.5029, 0.6005], ["Si", 0.6698, 0.8349, 0.5989], ["Si", 0.504, 0.0023, 0.6004], ["Si", 0.6706, 0.3409, 0.601], ["Si", 0.8364, 0.6679, 0.5999], ["Si", 0.8382, 0.1694, 0.601], ["C", 0.1694, 0.6695, 0.5871], ["C", 0.3368, 0.0026, 0.5877], ["C", 0.1689, 0.1677, 0.5866], ["C", 0.3358, 0.5015, 0.5883], ["C", 0.5028, 0.8354, 0.586], ["C", 0.5014, 0.3343, 0.5872], ["C", 0.6699, 0.6687, 0.5862], ["C", 0.8358, 0.0025, 0.5867], ["C", 0.6705, 0.1712, 0.5883], ["C", 0.8369, 0.5028, 0.5862], ["C", 0.0034, 0.8371, 0.5879], ["C", 0.0019, 0.3356, 0.5867], ["Si", 0.1669, 0.6672, 0.5457], ["Si", 0.3338, 0.0005, 0.546], ["Si", 0.167, 0.1664, 0.5456], ["Si", 0.3335, 0.4999, 0.5459], ["Si", 0.5001, 0.8336, 0.545], ["Si", 0.5, 0.333, 0.5458], ["Si", 0.6671, 0.6667, 0.5452], ["Si", 0.8341, 0.0007, 0.5454], ["Si", 0.6675, 0.1678, 0.546], ["Si", 0.8339, 0.5003, 0.5454], ["Si", 0.0008, 0.8342, 0.546], ["Si", 0.0001, 0.3336, 0.5456], ["C", 0.1667, 0.5, 0.5318], ["C", 0.3333, 0.8333, 0.5318], ["C", 0.1667, 1.0, 0.5318], ["C", 0.3333, 0.3333, 0.5318], ["C", 0.5, 0.6667, 0.5318], ["C", 0.5, 0.1667, 0.5318], ["C", 0.6667, 0.5, 0.5318], ["C", 0.8333, 0.8333, 0.5318], ["C", 0.6667, 1.0, 0.5318], ["C", 0.8333, 0.3333, 0.5318], ["C", 0.0, 0.6667, 0.5318], ["C", 0.0, 0.1667, 0.5318], ["Si", 0.1667, 0.5, 0.4903], ["Si", 0.3333, 0.8333, 0.4903], ["Si", 0.1667, 1.0, 0.4903], ["Si", 0.3333, 0.3333, 0.4903], ["Si", 0.5, 0.6667, 0.4903], ["Si", 0.5, 0.1667, 0.4903], ["Si", 0.6667, 0.5, 0.4903], ["Si", 0.8333, 0.8333, 0.4903], ["Si", 0.6667, 1.0, 0.4903], ["Si", 0.8333, 0.3333, 0.4903], ["Si", 0.0, 0.6667, 0.4903], ["Si", 0.0, 0.1667, 0.4903], ["C", 0.1667, 0.6667, 0.4764], ["C", 0.3333, 0.0, 0.4764], ["C", 0.1667, 0.1667, 0.4764], ["C", 0.3333, 0.5, 0.4764], ["C", 0.5, 0.8333, 0.4764], ["C", 0.5, 0.3333, 0.4764], ["C", 0.6667, 0.6667, 0.4764], ["C", 0.8333, 0.0, 0.4764], ["C", 0.6667, 0.1667, 0.4764], ["C", 0.8333, 0.5, 0.4764], ["C", 0.0, 0.8333, 0.4764], ["C", 0.0, 0.3333, 0.4764], ["Si", 0.1667, 0.6667, 0.4351], ["Si", 0.3333, 0.0, 0.4351], ["Si", 0.1667, 0.1667, 0.4351], ["Si", 0.3333, 0.5, 0.4351], ["Si", 0.5, 0.8333, 0.4351], ["Si", 0.5, 0.3333, 0.4351], ["Si", 0.6667, 0.6667, 0.4351], ["Si", 0.8333, 0.0, 0.4351], ["Si", 0.6667, 0.1667, 0.4351], ["Si", 0.8333, 0.5, 0.4351], ["Si", 0.0, 0.8333, 0.4351], ["Si", 0.0, 0.3333, 0.4351], ["C", 1.0, 0.5, 0.4214], ["C", 0.1667, 0.8333, 0.4214], ["C", 0.0, 0.0, 0.4214], ["C", 0.1667, 0.3333, 0.4214], ["C", 0.3333, 0.6667, 0.4214], ["C", 0.3333, 0.1667, 0.4214], ["C", 0.5, 0.5, 0.4214], ["C", 0.6667, 0.8333, 0.4214], ["C", 0.5, 1.0, 0.4214], ["C", 0.6667, 0.3333, 0.4214], ["C", 0.8333, 0.6667, 0.4214], ["C", 0.8333, 0.1667, 0.4214], ["Si", 1.0, 0.5, 0.3799], ["Si", 0.1667, 0.8333, 0.3799], ["Si", 0.0, 0.0, 0.3799], ["Si", 0.1667, 0.3333, 0.3799], ["Si", 0.3333, 0.6667, 0.3799], ["Si", 0.3333, 0.1667, 0.3799], ["Si", 0.5, 0.5, 0.3799], ["Si", 0.6667, 0.8333, 0.3799], ["Si", 0.5, 1.0, 0.3799], ["Si", 0.6667, 0.3333, 0.3799], ["Si", 0.8333, 0.6667, 0.3799], ["Si", 0.8333, 0.1667, 0.3799], ["C", 0.1667, 0.6667, 0.3661], ["C", 0.3333, 0.0, 0.3661], ["C", 0.1667, 0.1667, 0.3661], ["C", 0.3333, 0.5, 0.3661], ["C", 0.5, 0.8333, 0.3661], ["C", 0.5, 0.3333, 0.3661], ["C", 0.6667, 0.6667, 0.3661], ["C", 0.8333, 0.0, 0.3661], ["C", 0.6667, 0.1667, 0.3661], ["C", 0.8333, 0.5, 0.3661], ["C", 0.0, 0.8333, 0.3661], ["C", 0.0, 0.3333, 0.3661], ["H", 0.1667, 0.6667, 0.3426], ["H", 0.3333, 0.0, 0.3426], ["H", 0.1667, 0.1667, 0.3426], ["H", 0.3333, 0.5, 0.3426], ["H", 0.5, 0.8333, 0.3426], ["H", 0.5, 0.3333, 0.3426], ["H", 0.6667, 0.6667, 0.3426], ["H", 0.8333, 0.0, 0.3426], ["H", 0.6667, 0.1667, 0.3426], ["H", 0.8333, 0.5, 0.3426], ["H", 0.0, 0.8333, 0.3426], ["H", 0.0, 0.3333, 0.3426], ["Si", 0.9945, 0.4956, 0.0011], ["Si", 0.1672, 0.8325, 0.9988], ["Si", 0.9934, 0.9938, 0.9988], ["Si", 0.1636, 0.3291, 0.0004], ["Si", 0.3273, 0.6632, 0.0005], ["Si", 0.3293, 0.1663, 0.9993], ["Si", 0.4945, 0.4941, 0.9996], ["Si", 0.6602, 0.8299, 0.0002], ["Si", 0.5027, 0.0017, 0.0012], ["Si", 0.6644, 0.3312, 0.0018], ["Si", 0.8275, 0.6613, 0.9988], ["Si", 0.8293, 0.1671, 0.0001], ["C", 0.1621, 0.6649, 0.0133], ["C", 0.3326, 1.0, 0.0125], ["C", 0.1615, 0.1618, 0.0135], ["C", 0.3304, 0.4981, 0.0136], ["C", 0.4953, 0.8305, 0.0138], ["C", 0.4965, 0.33, 0.014], ["C", 0.6616, 0.6639, 0.013], ["C", 0.8285, 0.998, 0.0127], ["C", 0.6653, 0.1661, 0.0152], ["C", 0.8308, 0.4986, 0.0145], ["C", 0.9985, 0.8293, 0.0126], ["C", 0.9982, 0.3307, 0.014], ["Si", 0.1654, 0.6665, 0.0551], ["Si", 0.333, 0.0004, 0.0548], ["Si", 0.1655, 0.1655, 0.0549], ["Si", 0.3332, 0.4999, 0.0551], ["Si", 0.4994, 0.8326, 0.0553], ["Si", 0.4991, 0.3325, 0.0552], ["Si", 0.6655, 0.6661, 0.0548], ["Si", 0.8327, 0.9999, 0.0547], ["Si", 0.6666, 0.1666, 0.0558], ["Si", 0.8332, 0.5003, 0.0554], ["Si", 0.0001, 0.8323, 0.0545], ["Si", 0.9996, 0.3325, 0.0553], ["C", 0.1667, 0.5, 0.0689], ["C", 0.3333, 0.8333, 0.0689], ["C", 0.1667, 1.0, 0.0689], ["C", 0.3333, 0.3333, 0.0689], ["C", 0.5, 0.6667, 0.0689], ["C", 0.5, 0.1667, 0.0689], ["C", 0.6667, 0.5, 0.0689], ["C", 0.8333, 0.8333, 0.0689], ["C", 0.6667, 1.0, 0.0689], ["C", 0.8333, 0.3333, 0.0689], ["C", 0.0, 0.6667, 0.0689], ["C", 0.0, 0.1667, 0.0689], ["Si", 0.1667, 0.5, 0.1104], ["Si", 0.3333, 0.8333, 0.1104], ["Si", 0.1667, 1.0, 0.1104], ["Si", 0.3333, 0.3333, 0.1104], ["Si", 0.5, 0.6667, 0.1104], ["Si", 0.5, 0.1667, 0.1104], ["Si", 0.6667, 0.5, 0.1104], ["Si", 0.8333, 0.8333, 0.1104], ["Si", 0.6667, 1.0, 0.1104], ["Si", 0.8333, 0.3333, 0.1104], ["Si", 0.0, 0.6667, 0.1104], ["Si", 0.0, 0.1667, 0.1104], ["C", 0.1667, 0.6667, 0.1242], ["C", 0.3333, 0.0, 0.1242], ["C", 0.1667, 0.1667, 0.1242], ["C", 0.3333, 0.5, 0.1242], ["C", 0.5, 0.8333, 0.1242], ["C", 0.5, 0.3333, 0.1242], ["C", 0.6667, 0.6667, 0.1242], ["C", 0.8333, 0.0, 0.1242], ["C", 0.6667, 0.1667, 0.1242], ["C", 0.8333, 0.5, 0.1242], ["C", 0.0, 0.8333, 0.1242], ["C", 0.0, 0.3333, 0.1242], ["Si", 0.1667, 0.6667, 0.1656], ["Si", 0.3333, 0.0, 0.1656], ["Si", 0.1667, 0.1667, 0.1656], ["Si", 0.3333, 0.5, 0.1656], ["Si", 0.5, 0.8333, 0.1656], ["Si", 0.5, 0.3333, 0.1656], ["Si", 0.6667, 0.6667, 0.1656], ["Si", 0.8333, 0.0, 0.1656], ["Si", 0.6667, 0.1667, 0.1656], ["Si", 0.8333, 0.5, 0.1656], ["Si", 0.0, 0.8333, 0.1656], ["Si", 0.0, 0.3333, 0.1656], ["C", 1.0, 0.5, 0.1792], ["C", 0.1667, 0.8333, 0.1792], ["C", 0.0, 0.0, 0.1792], ["C", 0.1667, 0.3333, 0.1792], ["C", 0.3333, 0.6667, 0.1792], ["C", 0.3333, 0.1667, 0.1792], ["C", 0.5, 0.5, 0.1792], ["C", 0.6667, 0.8333, 0.1792], ["C", 0.5, 1.0, 0.1792], ["C", 0.6667, 0.3333, 0.1792], ["C", 0.8333, 0.6667, 0.1792], ["C", 0.8333, 0.1667, 0.1792], ["Si", 1.0, 0.5, 0.2207], ["Si", 0.1667, 0.8333, 0.2207], ["Si", 0.0, 0.0, 0.2207], ["Si", 0.1667, 0.3333, 0.2207], ["Si", 0.3333, 0.6667, 0.2207], ["Si", 0.3333, 0.1667, 0.2207], ["Si", 0.5, 0.5, 0.2207], ["Si", 0.6667, 0.8333, 0.2207], ["Si", 0.5, 1.0, 0.2207], ["Si", 0.6667, 0.3333, 0.2207], ["Si", 0.8333, 0.6667, 0.2207], ["Si", 0.8333, 0.1667, 0.2207], ["C", 0.1667, 0.6667, 0.2346], ["C", 0.3333, 0.0, 0.2346], ["C", 0.1667, 0.1667, 0.2346], ["C", 0.3333, 0.5, 0.2346], ["C", 0.5, 0.8333, 0.2346], ["C", 0.5, 0.3333, 0.2346], ["C", 0.6667, 0.6667, 0.2346], ["C", 0.8333, 0.0, 0.2346], ["C", 0.6667, 0.1667, 0.2346], ["C", 0.8333, 0.5, 0.2346], ["C", 0.0, 0.8333, 0.2346], ["C", 0.0, 0.3333, 0.2346], ["H", 0.1667, 0.6667, 0.258], ["H", 0.3333, 0.0, 0.258], ["H", 0.1667, 0.1667, 0.258], ["H", 0.3333, 0.5, 0.258], ["H", 0.5, 0.8333, 0.258], ["H", 0.5, 0.3333, 0.258], ["H", 0.6667, 0.6667, 0.258], ["H", 0.8333, 0.0, 0.258], ["H", 0.6667, 0.1667, 0.258], ["H", 0.8333, 0.5, 0.258], ["H", 0.0, 0.8333, 0.258], ["H", 0.0, 0.3333, 0.258], ["Ge", 0.8782, 0.0181, 0.725], ["Mg", 0.1328, 0.4616, 0.9355], ["O", 0.9763, 0.7384, 0.7456], ["O", 0.6366, 0.4989, 0.7381], ["Ge", 0.4115, 0.588, 0.8335], ["Ge", 0.1753, 0.9755, 0.8286], ["O", 0.9964, 0.1703, 0.8146], ["O", 0.5201, 0.0072, 0.9653], ["O", 0.6622, 0.8334, 0.6351], ["O", 0.3474, 0.6919, 0.6367], ["Mg", 0.6501, 0.483, 0.9369], ["O", 0.2729, 0.988, 0.7462], ["O", 0.8067, 0.6498, 0.9638], ["O", 0.7308, 0.6302, 0.7922], ["O", 0.0722, 0.8951, 0.6923], ["O", 0.1756, 0.1637, 0.9183], ["Mg", 0.8506, 0.3504, 0.6602], ["O", 0.3046, 0.467, 0.9205], ["O", 0.8188, 0.1791, 0.964], ["Mg", 0.2542, 0.0001, 0.6664], ["O", 0.4292, 0.6643, 0.7404], ["O", 0.1408, 0.4001, 0.7377], ["O", 0.8525, 0.1755, 0.6373], ["O", 0.0444, 0.0427, 0.7411], ["Ge", 0.3779, 0.3083, 0.8003], ["Mg", 0.1571, 0.6669, 0.6587], ["O", 0.9919, 0.3142, 0.682], ["Mg", 0.7248, 0.1996, 0.758], ["Mg", 0.8749, 0.9705, 0.8279], ["Ge", 0.8649, 0.3857, 0.8859], ["Ge", 0.4359, 0.0236, 0.7285], ["O", 0.8314, 0.7518, 0.8511], ["O", 0.0027, 0.8985, 0.8098], ["Ge", 0.9464, 0.3023, 0.8177], ["O", 0.4403, 0.4416, 0.8281], ["Ge", 0.7745, 0.0725, 0.8819], ["O", 0.1445, 0.6324, 0.9147], ["Ge", 0.3221, 0.7751, 0.81], ["O", 0.6754, 0.3342, 0.966], ["O", 0.696, 0.9632, 0.8507], ["O", 0.7297, 0.6627, 0.6842], ["O", 0.2425, 0.3315, 0.8678], ["O", 0.7249, 0.2033, 0.877], ["Mg", 0.8191, 0.8115, 0.9394], ["Mg", 0.2768, 0.5374, 0.7678], ["O", 0.7079, 0.6467, 0.9087], ["O", 0.9729, 0.3941, 0.8526], ["O", 0.9572, 0.6027, 0.8136], ["O", 0.1716, 0.3305, 0.9644], ["Ge", 0.6874, 0.4662, 0.7733], ["O", 0.5404, 0.3197, 0.7892], ["O", 0.1554, 0.0254, 0.8641], ["O", 0.402, 0.0037, 0.6919], ["O", 0.8764, 0.018, 0.6857], ["O", 0.3267, 0.1671, 0.6377], ["Ge", 0.2647, 0.7562, 0.938], ["Ge", 0.5158, 0.8404, 0.6512], ["O", 0.6865, 0.3648, 0.637], ["Ge", 0.8788, 0.7069, 0.8163], ["O", 0.1884, 0.8439, 0.9612], ["O", 0.1611, 0.2154, 0.6859], ["O", 0.3257, 0.4968, 0.6876], ["Ge", 0.6766, 0.5171, 0.659], ["Ge", 0.0982, 0.9104, 0.7307], ["Mg", 0.0166, 0.5847, 0.7711], ["O", 0.9819, 0.8459, 0.9098], ["O", 0.1578, 0.3154, 0.6361], ["Ge", 0.1529, 0.3665, 0.702], ["O", 0.2051, 0.8299, 0.833], ["Ge", 0.5864, 0.9261, 0.9411], ["O", 0.1745, 0.8361, 0.6376], ["Ge", 0.0011, 0.1678, 0.66], ["Ge", 0.6249, 0.3704, 0.7106], ["O", 0.4816, 0.6178, 0.8699], ["Ge", 0.3721, 0.6669, 0.7053], ["Mg", 0.8873, 0.8415, 0.6659], ["O", 0.5132, 0.9911, 0.6366], ["O", 0.2145, 0.6692, 0.6985], ["Mg", 0.5931, 0.8273, 0.7603], ["O", 0.9799, 0.9729, 0.9637], ["O", 0.3167, 0.1701, 0.963], ["O", 0.2701, 0.6335, 0.8391], ["O", 0.4604, 0.361, 0.9115], ["O", 0.6514, 0.8296, 0.963], ["O", 0.7211, 0.9257, 0.7958], ["O", 0.4667, 0.9541, 0.8155], ["Ge", 0.6493, 0.0116, 0.8158], ["O", 0.9452, 0.0909, 0.8741], ["O", 0.519, 0.5029, 0.6366], ["Mg", 0.079, 0.6142, 0.8479], ["O", 0.2286, 0.7026, 0.7781], ["O", 0.5248, 0.8118, 0.6878], ["O", 0.5759, 0.2182, 0.7319], ["O", 0.4509, 0.6894, 0.801], ["O", 0.8289, 0.6639, 0.6358], ["O", 0.9964, 0.0129, 0.6374], ["Mg", 0.1316, 0.9824, 0.9383], ["Mg", 0.3428, 0.3429, 0.6603], ["O", 0.7493, 0.8443, 0.7349], ["O", 0.4813, 0.468, 0.9638], ["O", 0.3123, 0.6613, 0.9645], ["O", 0.5473, 0.9866, 0.751], ["O", 0.9139, 0.5734, 0.8755], ["O", 0.8715, 0.1535, 0.7449], ["O", 0.0054, 0.5071, 0.6363], ["O", 0.9472, 0.3308, 0.9149], ["O", 0.9859, 0.4788, 0.9648], ["O", 0.4314, 0.8532, 0.9191], ["Ge", 0.3186, 0.3236, 0.9419], ["O", 0.0491, 0.4181, 0.79], ["Mg", 0.0643, 0.2356, 0.7678], ["Ge", 0.8281, 0.3354, 0.9459], ["Ge", 0.8615, 0.7028, 0.8875], ["O", 0.7827, 0.4406, 0.6897], ["O", 0.5179, 0.3743, 0.6825], ["O", 0.815, 0.4194, 0.7643], ["Mg", 0.7887, 0.6919, 0.7248], ["Ge", 0.3955, 0.4555, 0.8894], ["O", 0.2765, 0.3493, 0.778], ["Ge", 0.1301, 0.1576, 0.8813], ["O", 0.7606, 0.3985, 0.9168], ["O", 0.2983, 0.1273, 0.8107], ["O", 0.7518, 0.201, 0.8079], ["O", 0.7283, 0.9818, 0.9157]]}, "definitions": "The barrier for holes is the channel's valence edge less the insulator's, and that for electrons is the insulator's conduction edge less the channel's. By our own rule, the glass's valence edge passes over one filled level for every 20 anions, which in oxides usually puts it 0.2 to 0.7 eV under the highest, and with nitrogen can put it further. Its conduction edge passes over up to as many empty levels that are spread over fewer than ten atoms.", "run_times": ["r²SCAN and HSE06 on the channel's crystal (8 atoms): 8 s on 16 vCPUs (Intel Xeon).", "melt, quench and vibrations of the glass with PET-MAD, 6 runs (117 atoms): 1,031 to 1,097 s each on 4 vCPUs (Intel Xeon).", "r²SCAN relaxation of the glass in the DFT code, 6 runs (117 atoms): 153 to 381 s each on 16 vCPUs (AMD EPYC, Intel Xeon).", "levels of the glass in the DFT code, once with HSE06 and twice with dielectric-dependent PBE0, 6 runs (117 atoms): 289 to 491 s each on 16 vCPUs (AMD EPYC).", "melt and quench of the insulator on the channel with PET-MAD, 10 runs (292 atoms): 1,388 to 2,058 s each on 16 vCPUs (AMD EPYC).", "r²SCAN relaxation of the stack in the DFT code, 10 runs (388 atoms): 175 to 1,020 s each on 16 vCPUs (AMD EPYC, Intel Xeon)."]}